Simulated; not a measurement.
{"formula": "CsMoO2(NO3)3", "space_group": "C2", "property": "surface energy and band edges", "of": {"face": "(3 1 -1)", "terminations": ["O (out of MoO4N2), with ON at 1.17 Å beneath it as cut", "O, with O at 0.39 Å, 2 O at 0.54 Å, O at 0.81 Å, MoO3N2 (out of MoO4N2) at 1.13 Å and O at 1.38 Å beneath it as cut"]}, "method": {"name": "r²SCAN on a slab", "program": "dft"}, "notes": ["The cut isn't flat, but goes round some atoms.", "The cut breaks 10.8 Cs–O (3.12 to 3.59 Å) bonds per nm², for the two new faces together.", "The slab's two sides differ, so its energy and stress are their means, and any pair of numbers is in the order of the terminations.", "The slab is bare and stoichiometric. A learned potential (PET-OMat) chose its cut.", "The remaining notes are on the crystal's structure and ground state.", "In a wide-gap oxide of Ti, V, Nb, Ta, Mo or W, the gap in r²SCAN is typically 0 to 15% below the measured edge of absorption, by our tests."], "caution": "Some of these results are doubtful; see the notes after them.", "values": {"mean_surface_energy_J_per_m2": null, "ionisation_energy_eV": null, "electron_affinity_eV": null}, "structure": {"cell": {"a": 13.052, "b": 8.397, "c": 10.012, "beta": 114.56}, "sites": [["Cs", "2a", 0, 0, 0], ["Cs", "2b", 0, 0.3918, 0.5], ["Mo", "4c", 0.1951, 0.8877, 0.7113], ["N", "4c", 0.1243, 0.5866, 0.2161], ["N", "4c", 0.1535, 0.0261, 0.4169], ["N", "4c", 0.1765, 0.3521, 0.958], ["O", "4c", 0.0386, 0.6616, 0.1844], ["O", "4c", 0.0938, 0.2954, 0.8605], ["O", "4c", 0.0919, 0.9415, 0.7615], ["O", "4c", 0.115, 0.1327, 0.3281], ["O", "4c", 0.1363, 0.0444, 0.5402], ["O", "4c", 0.1458, 0.4621, 0.2998], ["O", "4c", 0.1543, 0.7141, 0.6192], ["O", "4c", 0.1939, 0.2998, 0.0955], ["O", "4c", 0.1997, 0.6189, 0.1718], ["O", "4c", 0.2029, 0.9084, 0.4047], ["O", "4c", 0.2422, 0.4457, 0.9457]], "relaxed_in": "r²SCAN", "starting_structure": "a calculated one from the Materials Project", "slab": {"atoms": 160, "thickness_A": 19.3, "surface_cell": {"a": 10.3, "b": 13.07, "gamma": 73.7}}}, "ground_state": {"method": "r²SCAN", "program": "dft", "energy_above_hull_meV_per_atom": 0, "magnetic_order": "none"}, "notes_on_the_results": {"notes": ["As cut, the slab has an electric field inside, from a polar cut or from charge that passes between its sides, and it wasn't relaxed. Another termination of this face needn't have one. Such a field tilts a slab's levels, and makes its energy depend on its thickness. So its figures are unreliable, and none is given as a value."], "on_the_method": {"known_error": "None applies, since it gives no value."}}, "run_times": {"this_property": ["The learned potential PET-OMat, first guess at the structure, which DFT may not use (32 atoms): 32 s on 4 vCPUs (AMD EPYC).", "The learned potential PET-OMat, screening and relaxations of candidate slabs, 6 runs (at most 128 atoms): from 3.7 min (1 face) to 16 min (13 faces) on 16 vCPUs, summing to 49 min.", "r²SCAN single point, 16 runs: from 12 s (32 atoms, 36 k-points) to 10 min (192 atoms, 21 k-points, cell with vacuum) on 16 vCPUs (AMD EPYC), summing to 34 min.", "r²SCAN single point, 3 runs (32 atoms): from 21 s (24 k-points) to 29 s (30 k-points) on 4 vCPUs (AMD EPYC), summing to 76 s.", "r²SCAN relaxation in a fixed cell, 2 runs (4 k-points, cell with vacuum): 95 s (96 atoms, 10 steps) and 2.6 min (160 atoms, 9 steps) on 16 vCPUs (AMD EPYC).", "r²SCAN single point with band energies (160 atoms, 6 k-points, bands at 14 k-points, cell with vacuum): 3.2 min on 16 vCPUs (AMD EPYC).", "r²SCAN single point with band energies, 2 runs (32 atoms, bands at 1 k-point): 16 s (12 k-points) and 20 s (18 k-points) on 4 vCPUs (AMD EPYC).", "HSE06 single point with band energies (32 atoms, 12 k-points, bands at 2 k-points): 27 s on 16 vCPUs (AMD EPYC).", "HSE06 single point (96 atoms, 2 k-points, cell with vacuum): 89 s on 16 vCPUs (AMD EPYC).", "Together these used 25 vCPU-hours.", "These runs were for 7 cuts of its faces together."]}}